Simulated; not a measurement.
{"material": "amorphous SiO₂/largely crystalline HfO₂ with an oxide layer of 50% Lu and 50% Mo", "family": "dipole layers between amorphous silica and largely crystalline hafnia", "design": {"dopant": "Lu", "codopant": "Mo", "share": 50}, "added_cations_1e14_per_cm2": {"Lu": 3.63, "Mo": 3.63}, "method": "Learned potentials made this structure. NEP89 quenched the two films, and PET-MAD relaxed them, and then, with every mass set to 25 u, melted the middle of the stack at 5000 K, held it at 3200 K for 4.5 ps, cooled it to 1400 K in 9 ps and then to 100 K, and relaxed it. r²SCAN at 500 eV (PAW, Γ point, dipole correction) then relaxed it for up to 12 steps, towards 0.12 eV/Å. Atoms tagged 0 stayed where the potentials put them, and those tagged 2 moved as one body. The undoped stacks' and crystalline oxides' values were calculated beforehand in the DFT code, with the same PAW files. A threshold shift is the vacuum step of a blank, which is the same stack with a layer of HfO₂, less this stack's.", "check_against_measurements": "This method missed its check: for six elements, differences between mean shifts were 0.32 V off, where 0.25 was allowed and predicting no change gives 0.44. That supports a large change's direction, and not its size. The other quantities are unchecked. No measured shift was compared for Lu. No measured shift was compared for Mo.", "limits": "There is no silicon channel, gate metal or fixed charge, and the layer was put at the interface by hand. The potentials have no explicit long-range electrostatics. PET-MAD's energies favour large dipoles more than r²SCAN's do, so it probably exaggerates differences between layers. The slab's free faces can set its gap. The melt's height is fixed by an assumed volume for each oxide, which the added thickness mostly repeats.", "note": "This is one small glass. Its step scatters from glass to glass by 0.6 to 1.2 V, depending on the layer, so only the mean of many is a prediction. A state's shares are as the DFT code divides it among the atoms, and another division would give other shares.", "zero_of_the_shifts": "The blank only adds HfO₂ to HfO₂, which should shift nothing, yet its vacuum step lies 0.26 ± 0.05 V from that of the stack with no layer, for an unknown cause. So the zero of these shifts is unsure by about that much, and those from the blank were mostly more negative than the measured ones. This layer's mean shift is negative from the blank and positive from the stack with no layer, so the calculation doesn't show which way it moves a threshold.", "threshold_shift_of_all_cells_V": {"mean": -0.122, "standard_error": 0.081, "cells": 127, "mean_from_the_stack_with_no_layer": 0.147}, "r2SCAN": {"vacuum_step_hafnia_less_silica_eV": -3.163, "slab_gap_eV": 1.029, "highest_filled_state_shares": {"O": 0.9, "Si": 0.04, "Hf": 0.0, "Lu": 0.06, "Mo": 0.0}, "lowest_empty_state_shares": {"O": 0.36, "Si": 0.0, "Hf": 0.05, "Lu": 0.0, "Mo": 0.59}, "threshold_shift_V": 1.219, "largest_force_left_eV_per_angstrom": 0.104, "dopants": {"Lu": {"effective_coordination_number": 4.58, "oxygen_bond_angstrom": 2.164, "share_of_its_oxygens_on_Si": 0.67, "share_of_its_oxygens_on_Hf": 0.44}, "Mo": {"effective_coordination_number": 4.4, "oxygen_bond_angstrom": 1.82, "share_of_its_oxygens_on_Si": 0.11, "share_of_its_oxygens_on_Hf": 0.79}}, "Si_O_Si_bridges": 42, "oxygens_on_one_Si": 13, "O_O_bonds": 0}, "structure_from_the_learned_potentials": {"cell_angstrom": [10.5, 10.5, 30.0], "elements": "O O O O O Si Si O Si Si Si Si O O O O O O Si O O O Si O Si Si O Si Si O O O O O O Si O O O O Si O O O O Si Si Si O O O Si Si Si O O O O O O O Si O O O Si O O Si Si O O Hf Hf O Hf Hf O Hf O O O O O Hf O O O O Hf O O Hf Hf Hf Hf Hf O Hf O O Hf Hf O O O O O O O O Hf O O Hf O Hf O O O O O Hf O O Hf O O O O O Hf O O O O Hf O Hf O O O Hf O Lu O O Lu O O Mo O O O Mo O Lu O O O O Mo Lu Mo O O O O O O", "tags": "11100010101011010011110001001100010111001110101101010011110111000111000021212112221112111112212111112221211122222222222121111112212221112112122211111111111111111111111111", "positions_angstrom": [[4.707, 10.118, 12.379], [0.88, 8.078, 9.198], [0.345, 6.685, 18.948], [3.056, 2.138, 5.36], [9.836, 2.84, 7.652], [6.588, 8.017, 8.609], [4.989, 8.449, 16.158], [6.633, 6.939, 7.405], [2.515, 8.199, 9.273], [5.746, 5.693, 6.917], [6.339, 4.35, 12.253], [9.728, 3.36, 6.098], [7.308, 0.708, 9.741], [9.435, 5.41, 17.262], [7.892, 8.933, 8.454], [2.491, 3.333, 13.71], [4.562, 0.267, 6.527], [6.863, 2.815, 7.592], [7.778, 6.72, 10.876], [2.343, 3.239, 11.039], [6.969, 2.913, 12.409], [9.024, 6.643, 9.836], [1.737, 2.535, 6.193], [1.404, 1.349, 7.269], [3.181, 6.99, 6.772], [0.122, 6.712, 9.707], [0.522, 5.616, 8.601], [4.098, 9.515, 7.393], [5.851, 9.85, 13.624], [4.162, 2.1, 12.384], [2.936, 9.624, 8.545], [5.341, 8.984, 8.282], [10.031, 4.957, 6.223], [2.089, 0.628, 11.842], [1.696, 6.51, 6.371], [1.303, 1.993, 11.19], [2.897, 7.854, 10.832], [0.734, 6.429, 11.191], [3.284, 7.019, 8.407], [5.412, 4.876, 8.278], [3.495, 0.68, 12.744], [0.571, 1.677, 9.8], [7.271, 5.278, 11.329], [1.871, 3.975, 6.962], [4.746, 4.427, 11.908], [6.883, 3.196, 5.998], [2.101, 6.912, 11.926], [3.35, 3.678, 12.265], [3.531, 8.483, 6.271], [0.899, 9.486, 16.095], [0.426, 2.668, 5.237], [0.927, 2.823, 13.912], [5.512, 3.273, 8.392], [0.095, 1.511, 8.225], [5.556, 8.529, 14.591], [8.246, 7.61, 12.138], [2.739, 5.555, 12.611], [5.129, 9.876, 16.938], [6.562, 4.777, 5.868], [3.04, 0.342, 14.255], [9.1, 9.671, 10.685], [8.436, 10.224, 9.259], [9.449, 0.382, 8.127], [4.343, 6.039, 6.192], [8.344, 2.953, 5.39], [8.614, 9.205, 12.176], [5.442, 2.776, 9.884], [6.527, 7.406, 10.095], [0.892, 5.282, 7.063], [4.426, 1.811, 6.15], [4.299, 2.592, 7.573], [5.72, 2.302, 5.302], [7.365, 1.823, 24.333], [8.842, 0.289, 19.436], [2.112, 0.68, 24.752], [0.348, 8.125, 20.576], [3.865, 1.83, 24.332], [4.101, 1.264, 19.824], [0.385, 0.859, 16.874], [2.11, 5.933, 24.76], [0.362, 3.083, 22.754], [9.112, 8.373, 24.701], [9.044, 7.043, 20.717], [3.366, 8.1, 15.981], [3.655, 3.002, 20.689], [5.617, 0.679, 24.756], [7.044, 1.194, 19.744], [5.013, 3.001, 15.264], [0.33, 3.975, 19.25], [9.09, 5.463, 19.387], [5.714, 1.664, 17.785], [0.36, 5.608, 22.945], [3.86, 7.083, 24.33], [2.2, 0.345, 19.428], [9.113, 9.741, 23.223], [5.13, 6.026, 18.423], [7.118, 7.828, 20.554], [5.74, 3.457, 20.52], [1.692, 7.993, 17.261], [3.133, 6.853, 18.444], [9.11, 5.931, 24.763], [0.362, 1.826, 24.333], [5.614, 9.744, 23.227], [8.138, 3.488, 18.861], [5.612, 5.935, 24.759], [2.06, 9.542, 21.122], [5.212, 6.869, 20.332], [7.211, 6.174, 19.184], [7.365, 0.358, 22.935], [5.612, 3.122, 24.707], [9.113, 3.118, 24.715], [2.112, 9.747, 23.224], [2.109, 8.374, 24.696], [0.362, 8.334, 22.743], [7.363, 7.08, 24.332], [0.362, 0.361, 22.937], [9.112, 4.49, 23.24], [7.372, 3.081, 22.754], [5.609, 8.376, 24.702], [7.304, 9.214, 19.145], [3.863, 8.335, 22.744], [9.432, 4.375, 21.125], [1.953, 5.422, 19.442], [3.728, 4.469, 19.317], [9.149, 0.157, 17.507], [5.542, 10.375, 18.97], [5.757, 4.176, 17.844], [7.367, 8.33, 22.746], [3.861, 5.608, 22.947], [3.711, 9.378, 19.069], [3.866, 0.361, 22.939], [5.612, 4.496, 23.237], [2.114, 3.121, 24.707], [0.954, 9.172, 18.846], [9.321, 1.784, 20.998], [1.121, 6.564, 16.007], [0.361, 7.082, 24.329], [5.531, 9.365, 21.014], [3.694, 8.167, 20.664], [9.111, 0.675, 24.753], [9.367, 9.573, 20.956], [7.364, 5.607, 22.946], [2.11, 4.494, 23.236], [3.864, 3.083, 22.75], [1.101, 9.73, 13.995], [0.31, 4.195, 14.642], [5.726, 7.442, 17.174], [6.142, 1.435, 11.244], [2.373, 0.934, 17.466], [2.065, 6.93, 20.872], [5.88, 4.502, 15.385], [9.738, 9.544, 13.233], [5.784, 0.619, 14.551], [0.691, 1.51, 14.862], [0.224, 4.497, 16.506], [1.961, 7.816, 13.298], [2.782, 6.299, 14.728], [1.999, 4.267, 21.162], [0.327, 2.441, 12.441], [4.494, 5.593, 15.962], [7.163, 9.89, 12.637], [0.169, 2.827, 20.699], [4.31, 1.118, 15.949], [6.495, 2.921, 18.961], [1.778, 4.535, 17.33], [6.261, 5.147, 13.73], [1.871, 1.869, 20.845], [7.439, 4.333, 16.024], [0.261, 1.271, 19.105], [10.209, 2.854, 16.843]]}, "structure_after_r2SCAN": {"cell_angstrom": [10.5, 10.5, 30.0], "elements": "O O O O O Si Si O Si Si Si Si O O O O O O Si O O O Si O Si Si O Si Si O O O O O O Si O O O O Si O O O O Si Si Si O O O Si Si Si O O O O O O O Si O O O Si O O Si Si O O Hf Hf O Hf Hf O Hf O O O O O Hf O O O O Hf O O Hf Hf Hf Hf Hf O Hf O O Hf Hf O O O O O O O O Hf O O Hf O Hf O O O O O Hf O O Hf O O O O O Hf O O O O Hf O Hf O O O Hf O Lu O O Lu O O Mo O O O Mo O Lu O O O O Mo Lu Mo O O O O O O", "tags": "11100010101011010011110001001100010111001110101101010011110111000111000021212112221112111112212111112221211122222222222121111112212221112112122211111111111111111111111111", "positions_angstrom": [[4.721, 10.24, 12.273], [0.885, 8.103, 9.156], [0.353, 6.924, 18.763], [3.056, 2.138, 5.36], [9.836, 2.84, 7.652], [6.588, 8.017, 8.609], [4.962, 8.669, 16.011], [6.633, 6.939, 7.405], [2.514, 8.209, 9.24], [5.746, 5.693, 6.917], [6.412, 4.456, 12.182], [9.728, 3.36, 6.098], [7.325, 0.722, 9.732], [9.454, 5.666, 17.082], [7.892, 8.933, 8.454], [2.534, 3.456, 13.642], [4.562, 0.267, 6.527], [6.863, 2.815, 7.592], [7.811, 6.771, 10.831], [2.417, 3.371, 10.954], [7.012, 3.025, 12.441], [9.035, 6.736, 9.778], [1.737, 2.535, 6.193], [1.404, 1.349, 7.269], [3.181, 6.99, 6.772], [0.128, 6.746, 9.662], [0.522, 5.616, 8.601], [4.098, 9.515, 7.393], [5.874, 9.972, 13.504], [4.207, 2.24, 12.334], [2.936, 9.624, 8.545], [5.341, 8.984, 8.282], [10.031, 4.957, 6.223], [2.102, 0.785, 11.801], [1.696, 6.51, 6.371], [1.347, 2.154, 11.107], [2.908, 7.915, 10.8], [0.729, 6.48, 11.161], [3.284, 7.019, 8.407], [5.412, 4.876, 8.278], [3.534, 0.823, 12.654], [0.584, 1.738, 9.777], [7.374, 5.288, 11.211], [1.871, 3.975, 6.962], [4.816, 4.564, 11.888], [6.883, 3.196, 5.998], [2.1, 6.978, 11.864], [3.408, 3.82, 12.193], [3.531, 8.483, 6.271], [0.887, 9.702, 15.922], [0.426, 2.668, 5.237], [0.948, 3.024, 13.778], [5.512, 3.273, 8.392], [0.095, 1.511, 8.225], [5.556, 8.671, 14.47], [8.261, 7.646, 12.115], [2.78, 5.642, 12.54], [5.098, 10.116, 16.744], [6.562, 4.777, 5.868], [3.084, 0.482, 14.165], [9.14, 9.681, 10.644], [8.438, 10.227, 9.237], [9.449, 0.382, 8.127], [4.343, 6.039, 6.192], [8.344, 2.953, 5.39], [8.635, 9.238, 12.122], [5.464, 2.82, 9.901], [6.521, 7.44, 10.109], [0.892, 5.282, 7.063], [4.426, 1.811, 6.15], [4.299, 2.592, 7.573], [5.72, 2.302, 5.302], [7.376, 2.06, 24.098], [8.83, 0.557, 19.252], [2.123, 0.916, 24.517], [0.347, 8.365, 20.361], [3.875, 2.067, 24.097], [4.11, 1.531, 19.594], [0.38, 1.086, 16.668], [2.12, 6.17, 24.525], [0.372, 3.32, 22.519], [9.123, 8.61, 24.466], [9.034, 7.295, 20.487], [3.359, 8.285, 15.838], [3.675, 3.256, 20.461], [5.628, 0.916, 24.52], [7.018, 1.428, 19.597], [5.132, 3.241, 15.062], [0.347, 4.189, 19.008], [9.079, 5.702, 19.162], [5.76, 1.884, 17.582], [0.37, 5.845, 22.71], [3.87, 7.32, 24.095], [2.212, 0.602, 19.228], [9.123, 9.978, 22.988], [5.139, 6.235, 18.226], [7.116, 8.072, 20.324], [5.734, 3.742, 20.354], [1.667, 8.239, 17.075], [3.156, 7.122, 18.315], [9.12, 6.168, 24.528], [0.372, 2.063, 24.098], [5.624, 9.981, 22.992], [8.146, 3.712, 18.694], [5.622, 6.172, 24.524], [2.08, 9.782, 20.906], [5.226, 7.097, 20.146], [7.207, 6.408, 18.97], [7.375, 0.595, 22.7], [5.622, 3.358, 24.472], [9.124, 3.355, 24.48], [2.122, 9.984, 22.989], [2.12, 8.611, 24.461], [0.372, 8.571, 22.508], [7.373, 7.317, 24.097], [0.372, 0.598, 22.702], [9.122, 4.727, 23.005], [7.382, 3.318, 22.519], [5.619, 8.612, 24.467], [7.317, 9.465, 18.931], [3.874, 8.572, 22.509], [9.476, 4.62, 20.893], [1.96, 5.671, 19.225], [3.729, 4.708, 19.085], [9.136, 0.441, 17.336], [5.547, 10.613, 18.747], [5.772, 4.376, 17.669], [7.378, 8.567, 22.51], [3.872, 5.844, 22.712], [3.707, 9.64, 18.854], [3.876, 0.598, 22.704], [5.623, 4.732, 23.002], [2.125, 3.358, 24.472], [0.947, 9.428, 18.664], [9.297, 2.079, 20.785], [1.113, 6.782, 15.887], [0.371, 7.319, 24.094], [5.527, 9.599, 20.787], [3.69, 8.388, 20.416], [9.122, 0.911, 24.518], [9.372, 9.827, 20.753], [7.375, 5.844, 22.711], [2.12, 4.731, 23.001], [3.875, 3.32, 22.515], [1.145, 9.864, 13.819], [0.35, 4.416, 14.479], [5.712, 7.719, 17.07], [6.226, 1.515, 11.249], [2.358, 1.185, 17.276], [2.056, 7.167, 20.679], [5.99, 4.739, 15.242], [9.748, 9.607, 13.184], [5.822, 0.773, 14.391], [0.69, 1.703, 14.698], [0.228, 4.712, 16.336], [1.956, 7.895, 13.228], [2.79, 6.406, 14.656], [1.997, 4.501, 20.924], [0.352, 2.67, 12.309], [4.592, 5.826, 15.846], [7.194, 9.955, 12.552], [0.191, 3.056, 20.456], [4.351, 1.382, 15.752], [6.502, 3.142, 18.798], [1.822, 4.736, 17.104], [6.399, 5.376, 13.606], [1.887, 2.116, 20.664], [7.527, 4.552, 15.927], [0.274, 1.537, 18.95], [10.195, 3.076, 16.655]]}, "run_times": ["melt and quench of 2 cells with the learned potential PET-MAD, 64 runs (170 atoms): 2,502 to 6,261 s each on 4 vCPUs (AMD EPYC, Intel Xeon).", "r²SCAN relaxation, 128 runs (170 atoms): 121 to 1,230 s each on 16 vCPUs (AMD EPYC, Intel Xeon).", "HSE06 single point, 4 runs (170 atoms): 420 to 879 s each on 16 vCPUs (AMD EPYC)."]}